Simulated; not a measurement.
{"formula": "ZrSnO4", "space_group": "C2/c", "property": "effective masses", "method": {"name": "r²SCAN without spin–orbit coupling or phonons, as the bare bands' conductivity masses, averaged over each edge's carriers at 300 K", "program": "The DFT code and BoltzTraP2 26.3.1", "known_error": "We have no test on bands as narrow as its holes', whose masses depend strongly on the functional, and whose real carriers often hop as small polarons, while in our tests the electrons' masses of 12 semiconductors were 8% off HSE06's."}, "notes": ["A carrier's mass is the harmonic mean over directions.", "The distance to the next band is the least at one k-point, among the states within 0.1 eV of the edge.", "Coordinates of k are in the reciprocal axes of the conventional cell.", "The remaining notes are on the crystal's structure and ground state.", "The gap in r²SCAN is typically 20 to 30% too narrow, by our tests."], "caution": "The crystal's structure or ground state is in some doubt; see the notes after the results.", "structure": {"cell": {"a": 6.844, "b": 10.61, "c": 5.061, "beta": 131.5}, "sites": [["Zr", "4e", 0, 0.1366, 0.25], ["Sn", "4e", 0, 0.5978, 0.25], ["O", "8f", 0.1783, 0.2851, 0.6601], ["O", "8f", 0.2432, 0.031, 0.7441]], "relaxed_in": "r²SCAN", "starting_structure": "a calculated one from the Alexandria database"}, "values": {"electron_mass_mₑ": 0.76, "electron_masses_by_direction_mₑ": {"at 2° from c": 0.47, "at 2° from the normal to the bc plane": 0.73, "along b": 2.3}, "electron_density_of_states_mass_mₑ": 0.77, "effective_density_of_conduction_states_at_300_K_per_cm3": 1.7e+19, "conduction_bottom_at": "Γ", "distance_to_the_next_conduction_band_eV": 0.2, "hole_mass_mₑ": 3.0, "hole_masses_by_direction_mₑ": {"at 17° from the normal to the bc plane": 2.0, "along b": 3.2, "at 17° from c": 5.8}, "hole_density_of_states_mass_mₑ": 4.0, "effective_density_of_valence_states_at_300_K_per_cm3": 2e+20, "valence_top_at": "near k = (0, 1, 0.07)", "distance_to_the_next_valence_band_eV": 0.07}, "ground_state": {"method": "r²SCAN", "program": "dft", "energy_above_hull_meV_per_atom": 67, "magnetic_order": "none"}, "notes_on_the_results": {"notes": ["The remaining notes are on the crystal's structure and ground state.", "Another structure of this formula, one from Alexandria in space group Cmmm, lies 26 meV per atom below the crystal."]}, "run_times": {"this_property": ["r²SCAN single point with band energies, 2 runs (12 atoms, 75 k-points): 8 s (bands at 1 k-point) and 18 s (bands at 114 k-points) on 4 vCPUs (AMD EPYC).", "r²SCAN single point with band energies, 4 runs (12 atoms, 75 k-points): from 8 s (bands at 320 k-points) to 13 s (bands at 258 k-points) on 16 vCPUs (AMD EPYC), summing to 43 s.", "BoltzTraP2, band interpolation and Boltzmann transport (12 atoms, 6 bands, 629 irreducible k-points): 9 s on 4 vCPUs (Intel Xeon).", "Together these used 14 vCPU-minutes."]}}